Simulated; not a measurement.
{"formula": "Pd2SbTe2", "space_group": "P6_3/mmc", "property": "Bader charges", "method": {"name": "r²SCAN+rVV10, with Bader's analysis of the density", "program": "our DFT code", "known_error": "In our tests on over 100 crystals, our DFT code's and VASP's mean charges of an element differed by 0.01 e in the median, and by about 0.3 e at most, in perchlorates, where our DFT code's match a calculation with all the electrons."}, "notes": ["A Bader charge is not an oxidation state: in a salt it's usually smaller, and in an alloy it also counts how the atoms share the space.", "Our own script averages the atoms' charges, and gives any maximum of the density on a bond between two like atoms of a non-metal or metalloid to those atoms.", "Electrons between the atoms, as in an electride, count as an atom's unless the density has a maximum there.", "The values leave out spin–orbit coupling."], "values": {"mean_charges_e": {"Pd": -0.31, "Sb": 0.52, "Te": 0.05}, "mean_basin_volumes_Å3": {"Pd": 18.3, "Sb": 21.6, "Te": 28.1}}, "structure": {"cell": {"a": 4.098, "c": 15.74}, "sites": [["Pd", "4e", 0, 0, 0.161], ["Sb", "2c", "1/3", "2/3", 0.25], ["Te", "4f", "1/3", "2/3", 0.578]], "relaxed_in": "r²SCAN+rVV10", "starting_structure": "a calculated one from the Alexandria database"}, "ground_state": {"method": "r²SCAN+rVV10", "program": "our DFT code", "energy_above_hull_meV_per_atom": 0, "magnetic_order": "none"}, "run_times": {"this_property": ["Our DFT code, r²SCAN+rVV10 single point with Bader charges (10 atoms, 576 k-points): 38 s on 4 vCPUs (AMD EPYC)."]}}